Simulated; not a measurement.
{"formula": "Mg2CdSe3", "space_group": "Cc", "property": "Seebeck coefficient against doping and temperature", "of": {"carriers": "electrons"}, "method": {"name": "Boltzmann equation at a constant relaxation time, on r²SCAN's bands with spin–orbit coupling and without rVV10", "program": "The DFT code and BoltzTraP2 26.3.1"}, "notes": ["BoltzTraP2 interpolated the bands from 186 k-points that symmetry leaves distinct, and misses further points near the edges by about 1 meV.", "Each mass is that of one parabolic band with as many electrons and the same conductivity or Seebeck coefficient.", "The values without an axis are for grains of all orientations side by side. In so low a symmetry the axes are the conductivity's principal ones, which are found anew at each doping and temperature.", "While one sign of carrier conducts, the coefficient depends on how the relaxation time changes with energy, and not on its length. The second set of values has scattering in proportion to the density of states, which in doped crystals missed measurements by more, nearly always falling short, and sometimes had the wrong sign.", "The highest power factor is sought among the dopings of 10¹⁷ to 10²¹ per cm³ that give the coefficient the carriers' own sign, and leave the Fermi level within 0.5 eV of the gap.", "Doping only moves the Fermi level in the static crystal's bands, which is crude at 10²¹ per cm³. Phonon drag and polarons are left out, and whether the crystal can be so doped or so heated isn't calculated.", "The remaining notes are on the crystal's structure and ground state.", "The gap in r²SCAN+rVV10 is typically 20 to 30% too narrow, by our tests."], "caution": "Some of these results are doubtful; see the notes after them.", "values": {"net_doping_per_cm3": [1e+18, 1e+19, 1e+20, 1e+21], "seebeck_coefficient_microvolt_per_K": {"300 K": [-287, -116, -30, null], "600 K": [-377, -190, -60, null], "900 K": [-432, -240, -88, null]}, "seebeck_coefficient_with_scattering_by_density_of_states_microvolt_per_K": {"300 K": [-237, -80, -12, null], "600 K": [-324, -142, -27, null], "900 K": [-376, -186, -43, null]}, "seebeck_coefficient_by_axis_microvolt_per_K": {"best conducting": {"300 K": [-287, -116, -31, null], "600 K": [-377, -190, -61, null], "900 K": [-432, -241, -89, null]}, "second": {"300 K": [-287, -116, -30, null], "600 K": [-377, -190, -60, null], "900 K": [-432, -240, -88, null]}, "third": {"300 K": [-287, -116, -30, null], "600 K": [-377, -190, -60, null], "900 K": [-432, -240, -88, null]}}, "conductivity_over_relaxation_time_1e18_per_ohm_m_s": {"300 K": [0.14, 1.3, 11, null], "600 K": [0.13, 1.3, 11, null], "900 K": [0.12, 1.2, 10, null]}, "conductivity_over_relaxation_time_by_axis_1e18_per_ohm_m_s": {"best conducting": {"300 K": [0.14, 1.4, 11, null], "600 K": [0.13, 1.3, 11, null], "900 K": [0.13, 1.2, 11, null]}, "second": {"300 K": [0.14, 1.3, 11, null], "600 K": [0.13, 1.2, 10, null], "900 K": [0.12, 1.2, 10, null]}, "third": {"300 K": [0.14, 1.3, 11, null], "600 K": [0.13, 1.2, 10, null], "900 K": [0.12, 1.2, 10, null]}}, "fermi_level_above_the_conduction_band_bottom_eV": {"300 K": [-0.02, 0.08, 0.34, null], "600 K": [-0.09, 0.05, 0.34, null], "900 K": [-0.19, 0.0, 0.32, null]}, "conductivity_mass_in_electron_masses": {"300 K": [0.21, 0.21, 0.26, null], "600 K": [0.22, 0.22, 0.27, null], "900 K": [0.23, 0.24, 0.28, null]}, "seebeck_mass_in_electron_masses": {"300 K": [0.2, 0.2, 0.22, null], "600 K": [0.2, 0.2, 0.22, null], "900 K": [0.21, 0.21, 0.22, null]}, "highest_power_factor_over_relaxation_time_1e10_W_per_m_K2_s": {"300 K": 1.8, "600 K": 4.9, "900 K": 8.8}, "doping_at_that_power_factor_per_cm3": {"300 K": 7e+18, "600 K": 2e+19, "900 K": 4e+19}, "seebeck_coefficient_at_that_power_factor_microvolt_per_K": {"300 K": -135, "600 K": -134, "900 K": -137}, "gap_of_these_bands_eV": 2.4}, "structure": {"cell": {"a": 7.327, "b": 12.691, "c": 7.33, "beta": 109.48}, "sites": [["Mg", "4a", 0, 0.0828, 0], ["Mg", "4a", 0.0017, 0.2488, 0.5], ["Cd", "4a", 0.0019, 0.415, 0.001], ["Se", "4a", 0.3707, 0.0874, 0.1184], ["Se", "4a", 0.373, 0.2552, 0.6287], ["Se", "4a", 0.385, 0.4168, 0.129]], "relaxed_in": "r²SCAN+rVV10", "starting_structure": "a calculated one from the Alexandria database"}, "ground_state": {"method": "r²SCAN+rVV10", "program": "dft", "energy_above_hull_meV_per_atom": 17, "magnetic_order": "none"}, "notes_on_the_results": {"notes": ["The bands have a gap of 2.40 eV, against a gap of 2.51 eV without spin–orbit coupling.", "Within 0.3 eV of their bottom, the conduction bands have minima at Γ (one valley).", "A null Seebeck coefficient at one doping is where the Fermi level would lie over 0.5 eV beyond the gap, which wasn't calculated."], "on_the_method": {"known_error": "In our only tests with gaps over 1 eV in r²SCAN, on three oxides and TiCoSb, whose gaps reach 2.2 eV, it fell short of all 14 measured coefficients, typically by a third."}}, "run_times": {"this_property": ["r²SCAN single point, 2 runs (12 atoms): 19 s (36 k-points) and 56 s (5×5×5 k-mesh) on 4 vCPUs (Intel Xeon).", "r²SCAN single point with band energies, 2 runs (12 atoms, 36 k-points): 28 s (bands at 13 k-points) and 73 s (bands at 78 k-points) on 4 vCPUs (Intel Xeon).", "r²SCAN+SOC single point with band energies, 3 runs (12 atoms, 36 k-points): from 51 s (bands at 42 k-points) to 1.9 min (bands at 125 k-points) on 16 vCPUs (AMD EPYC), summing to 3.7 min.", "BoltzTraP2, band interpolation and Boltzmann transport (12 atoms, 18 bands, 186 irreducible k-points): 6 s on 4 vCPUs (Intel Xeon).", "BoltzTraP2, band interpolation and search for valleys (12 atoms, 18 bands, 186 irreducible k-points): 3 s on 4 vCPUs (Intel Xeon).", "Together these used 71 vCPU-minutes."]}}